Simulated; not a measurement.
{"formula": "Sc5TiCo6", "space_group": "Cmmm", "property": "electric field gradients and quadrupole couplings", "method": {"name": "r²SCAN", "program": "dft", "known_error": "In our tests on 74 crystals, none a known magnet or with a U, 83 quadrupole couplings lay typically 10% from the measured ones, but small ones can be far off, and in four salts with nearly degenerate d orbitals Fe's Mössbauer splittings were mostly 1.6 to 3 times too large."}, "notes": ["The gradients are for atoms at rest. Vzz is the tensor's principal value of largest size. A coupling is the size of eQVzz/h, for the isotope's tabulated quadrupole moment Q (Stone, IAEA, INDC(NDS)-0833, 2021). A site's number counts its element's sites in the structure's order.", "The gradients are those of the magnetic state, whose order, uneven filling of the orbitals or slight distortion can give a site a gradient or an asymmetry that the structure's symmetry forbids. Where it makes a site's atoms differ, the largest is given. An NQR line leaves out the hyperfine field of that order, which would split it.", "The remaining notes are on the crystal's structure and ground state.", "r²SCAN puts the magnetic metals Cr, Fe and Co too low in energy beside many of their compounds, so one that has been made can seem unstable, most of all where that element is among its competing phases.", "r²SCAN can give a metal moments that are too large, or that the real one lacks, and can choose the wrong order."], "caution": "Some of these results are doubtful; see the notes after them.", "structure": {"cell": {"a": 4.398, "b": 13.204, "c": 6.227}, "sites": [["Sc", "2a", 0, 0, 0], ["Sc", "4i", 0, 0.3329, 0], ["Sc", "4j", 0, 0.3335, 0.5], ["Ti", "2d", 0, 0, 0.5], ["Co", "4l", 0, 0.5, 0.2631], ["Co", "8n", 0, 0.1613, 0.2566]], "relaxed_in": "r²SCAN", "starting_structure": "a calculated one from the Alexandria database"}, "values": {"sites": {"Sc1": {"Vzz_1e21_V_per_m2": -0.89, "asymmetry": 0.64, "Vzz_axis": "along c", "isotope": "45Sc", "quadrupole_coupling_size_MHz": 4.75, "highest_NQR_line_MHz": 0.975}, "Sc2": {"Vzz_1e21_V_per_m2": 0.19, "asymmetry": 0.79, "Vzz_axis": "along b", "isotope": "45Sc", "quadrupole_coupling_size_MHz": 1.02, "highest_NQR_line_MHz": 0.204}, "Sc3": {"Vzz_1e21_V_per_m2": 0.5, "asymmetry": 0.06, "Vzz_axis": "along c", "isotope": "45Sc", "quadrupole_coupling_size_MHz": 2.66, "highest_NQR_line_MHz": 0.57}, "Ti": {"Vzz_1e21_V_per_m2": null}, "Co1": {"Vzz_1e21_V_per_m2": null}, "Co2": {"Vzz_1e21_V_per_m2": null}}}, "ground_state": {"method": "r²SCAN", "program": "dft", "energy_above_hull_meV_per_atom": 7, "magnetic_order": "ferrimagnetic"}, "notes_on_the_results": {"notes": ["In 10²¹ V/m², Vzz comes out as −0.14 (asymmetry 1.00) at Ti, +0.31 (asymmetry 0.01) at Co1 and −0.25 (asymmetry 0.88) at Co2. That isn't given as a value, since it changes much with the k-points.", "At Sc2, a coarser mesh of k-points changes the gradient by 18%.", "At Sc3, a coarser mesh of k-points changes the gradient by 10%.", "Where the asymmetry is near 1, Vzz's sign and axis say little."]}, "run_times": {"this_property": ["r²SCAN single point with electric field gradients, 2 runs (12 atoms, spin-polarised): 45 s (480 k-points) and 81 s (1,050 k-points) on 16 vCPUs (AMD EPYC)."]}}